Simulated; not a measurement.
{"formula": "BiSiTe3", "space_group": "P-31m", "property": "point defect", "of": {"defect": "Bi vacancy"}, "method": {"name": "r²SCAN+rVV10 supercell at one k-point, searched from several starting structures in PBEsol, corrected for its size, and set against HSE06's band edges", "program": "VASP 6.6.1, with our DFT code for the band edges and the permittivity, and pydefect 0.10.1 for the correction", "known_error": "This sort of defect wasn't checked systematically, but donors' levels deeper than 0.1 eV were 0.4 eV from measured ones on average, and anion vacancies' 0.6 eV; formation energies were 0.5 eV off for Schottky and Frenkel pairs, nearly all in halides, and a like calculation of neutral oxygen vacancies was 0.8 eV off."}, "notes": ["Charges from +3 to −3 were calculated, in a supercell of 50 atoms whose images lie 10.3 Å apart. There, at one mean-value k-point, away from Γ, VASP relaxed 16 defect structures with PBEsol, and then, with r²SCAN+rVV10, the best at each charge that the defect held. A relaxation stops, often at its first step in the second functional, once it is predicted to gain under 4 meV more in the first or 8 meV in the second, and that gain is counted. One that runs out of steps may have up to 50 meV left. The size correction (after Kumagai and Oba) uses a static permittivity of 10 to 34 by axis.", "The remaining notes are on the crystal's structure and ground state.", "The ground state's two gaps alone don't show whether spin–orbit coupling has inverted the bands.", "Without spin–orbit coupling, the gap in r²SCAN+rVV10 of a compound of Pb, Bi or Po can be far wider than the real one, as it is in PbTe and Bi₂Te₃.", "With spin–orbit coupling a gap in r²SCAN+rVV10 is usually too narrow, unless the bands are inverted, so it needn't be nearer the real one than the gap without."], "caution": "Some of these results are doubtful; see the notes after them.", "values": {"stable_charges": null, "transition_levels": null, "formation_energy_with_fermi_level_at_valence_band_top_eV": null, "formation_energy_with_fermi_level_in_mid_gap_eV": null}, "structure": {"cell": {"a": 7.294, "c": 7.306}, "sites": [["Bi", "2c", "1/3", "2/3", 0], ["Si", "2e", 0, 0, 0.1584], ["Te", "6k", 0.3265, 0, 0.2725]], "relaxed_in": "r²SCAN+rVV10", "starting_structure": "a calculated one, made by putting other elements into a structure from the Materials Project or the Crystallography Open Database and relaxing it with the learned potential PET-OMat"}, "ground_state": {"method": "r²SCAN+rVV10", "program": "our DFT code", "energy_above_hull_meV_per_atom": 0, "magnetic_order": "none"}, "notes_on_the_results": {"notes": ["The band edges are HSE06's, by our DFT code, 1.2 eV apart. Aligned by the mean electrostatic potential, HSE06's valence-band top lies 0.16 eV below r²SCAN+rVV10's, and its conduction-band bottom 0.08 eV above r²SCAN+rVV10's, whose gap is 0.94 eV with the supercell's settings. These values leave out spin–orbit coupling, which narrows the ground state's gap by 0.71 eV. Unless it is said below, a deep level stays put while those edges move, so its depth changes by that edge's shift.", "The defect's levels aren't settled, since at a charge of +1 the whole cell rearranged. Started from the same rearrangement, the perfect supercell gains nothing that matters in PBEsol, so the rearrangement is the defect's own, and reaches too far for this cell.", "The study goes on without counting those runs of the defect, so none of the numbers below is settled. That leaves no calculated state at a charge of +1, though one there may be stable. It may lie far lower, so any formation energy below may be far too high, and any charge beyond those that were calculated is a guess. As the Fermi level rises through the gap, the defect's charge goes from 0 to −1, then −2, then −3. (0/−1) isn't settled: at a charge of 0, a further hole may well be held like the one before it, but this method can't show by how much. (−1/−2) isn't settled: at a charge of −1, a further hole may well be held like the one before it, but this method can't show by how much. (−2/−3) lies 0.11 eV above the valence-band top and 1.07 eV below the conduction-band bottom. It isn't known whether the defect can turn positive. At a charge of −2 the hole has a wide orbital made of the band's own states, so that hole's energy is counted from the valence-band top, and moves with it from r²SCAN to HSE06.", "At a charge of −2, with one unpaired electron and 47% of the atoms' spin on five Te, its 6 nearest Te (at first 3.16 Å away) move about 0.1 Å inwards. At a charge of −3, its 6 nearest Te (at first 3.16 Å away) move about 0.1 Å inwards.", "Formation energy, not settled: 0.52 eV with the Fermi level in mid-gap (2.09 eV or less at the valence-band top and −1.24 eV at the conduction-band bottom), under the conditions of growth that favour the defect most, with a chemical potential, counted from the element at 0 K, of −0.86 eV for Bi, in equilibrium with elemental Te and solid Si₂Te₃ from our own calculations. Under the conditions that favour it least, it costs 0.62 eV more. Where the energy is below zero, the defect would form until it had moved the Fermi level.", "At a charge of +3 and +1 at least one starting structure didn't settle, or rearranged the whole cell, and is left out.", "These further numbers aren't settled. A state at a charge of +1 isn't counted, since the whole cell rearranged. If it is counted, then by r²SCAN+rVV10's own states, at +3, +2, +1, −2 and −3, the uncounted state at a charge of +1 misses being stable by 0.22 eV. A carrier in a wide orbital is counted from its band edge there, and moves with it from r²SCAN to HSE06. The energy of so spread a hole depends on the cell. At its one k-point, the perfect crystal's highest filled level lies 0.29 eV below the valence-band top."]}, "run_times": {"this_property": ["Our DFT code, r²SCAN single point, 2 runs (10 atoms): 8 s (4×4×4 k-mesh) and 16 s (5×5×5 k-mesh) on 4 vCPUs (Intel Xeon).", "Our DFT code, r²SCAN single point with band energies, 3 runs (10 atoms, 4×4×4 k-mesh): from 8 s (bands at 10 k-points) to 12 s (bands at 34 k-points) on 4 vCPUs, summing to 29 s.", "Our DFT code, HSE06 single point with band energies (10 atoms, 4×4×4 k-mesh, bands at 2 k-points): 2.0 min on 16 vCPUs (Intel Xeon).", "Our DFT code, r²SCAN DFPT Γ-point phonons, permittivity and Born charges with their ground state (10 atoms, 81 k-points, 375-point k-mesh for the density and further k-points of its own for the field's response): 5.4 min on 4 vCPUs (AMD EPYC).", "pydefect, finite-size charge corrections, 21 runs: 3 s each on 4 vCPUs (AMD EPYC), summing to 63 s.", "Its runs, timed or not, include those on the perfect crystal, and any on an element, but not those behind its hull of competing phases."]}}